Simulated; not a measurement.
{"formula": "Ba5Se4S", "space_group": "Immm", "property": "point defect", "of": {"defect": "F on S's site"}, "method": {"name": "r²SCAN+rVV10 supercell at one k-point, searched from several starting structures in PBEsol, corrected for its size, and set against HSE06's band edges", "program": "VASP 6.6.1, with our DFT code for the band edges and the permittivity, and pydefect 0.10.1 for the correction"}, "notes": ["Charges from +1 to −1 were calculated, in a supercell of 50 atoms whose images lie 11.4 Å apart. There, at one mean-value k-point, away from Γ, VASP relaxed eleven defect structures with PBEsol, and then, with r²SCAN+rVV10, the best at each charge that the defect held. A relaxation stops, often at its first step in the second functional, once it is predicted to gain under 4 meV more in the first or 8 meV in the second, and that gain is counted. One that runs out of steps may have up to 50 meV left. The size correction (after Kumagai and Oba) uses a static permittivity of 12.1 to 12.5 by axis.", "The remaining notes are on the crystal's structure and ground state.", "The gap in r²SCAN+rVV10 is typically 20 to 30% too narrow, by our tests."], "caution": "Some of these results are doubtful; see the notes after them.", "values": {"host_band_gap_eV": 2.84, "stable_charges": [1, 0], "transition_levels": [{"charges": "+1/0", "above_valence_band_eV": 2.8, "below_conduction_band_eV": 0.04, "kind": "shallow donor"}], "formation_energy_with_fermi_level_at_valence_band_top_eV": {"+1": -1.98, "0": 0.82}, "formation_energy_with_fermi_level_in_mid_gap_eV": -0.56, "growth_for_these_energies": {"favours_the_defect": "most", "chemical_potentials_from_elements_at_0_K_eV": {"F": -6.33, "S": -4.9}, "in_equilibrium_with": ["elemental Ba", "solid BaS from the Materials Project", "solid BaF₂ from the Materials Project"]}}, "structure": {"cell": {"a": 4.64, "b": 6.57, "c": 23.216}, "sites": [["Ba", "2a", 0, 0, 0], ["Ba", "4i", 0, 0, 0.2007], ["Ba", "4i", 0, 0, 0.4036], ["Se", "4j", 0.5, 0, 0.0996], ["Se", "4j", 0.5, 0, 0.3016], ["S", "2d", 0.5, 0, 0.5]], "relaxed_in": "r²SCAN+rVV10", "starting_structure": "a calculated one from the Alexandria database"}, "ground_state": {"method": "r²SCAN+rVV10", "program": "our DFT code", "energy_above_hull_meV_per_atom": 4, "magnetic_order": "none"}, "notes_on_the_results": {"notes": ["Aligned by the mean electrostatic potential, HSE06's valence-band top lies 0.33 eV below r²SCAN+rVV10's, and its conduction-band bottom 0.27 eV above r²SCAN+rVV10's, whose gap is 2.24 eV with the supercell's settings. Unless it is said below, a deep level stays put while those edges move, so its depth changes by that edge's shift.", "The level (+1/0) is shallow: no deeper state of its electron was found by a search that began in PBEsol, and a hydrogen-like model with a calculated band mass of 0.4 free-electron masses binds it by roughly 0.036 eV.", "At a charge of +1, it has 3 Ba at 2.74 Å, where S had 6 Ba at 3.22 to 3.28 Å (of which 3 Ba are now 3.95 to 4.13 Å away), and lies 0.9 Å off the site.", "These energies put the crystal 4 meV per atom above its competing phases of other formulas, which is within the functional's error, so it is taken as level with them, which narrows the chemical potentials' range or fixes them.", "At a charge of −1 the extra electrons spread widely from each of the search's usual starting structures that settled in PBEsol, whose conduction band lies too low. So four distorted starting structures were relaxed again at a k-point where that band lies 0.53 eV higher. None gave a settled structure with those electrons localised in the gap. A DX centre isn't ruled out.", "F₂ is taken as no richer than at 1000 K and 1 bar, and all else is at 0 K. With the Fermi level less than 1.98 eV above the valence-band top its energy is below zero, so it would form until it had pushed the Fermi level back.", "Only the nearest neighbours are listed, so longer bonds may be left out. HSE06 often makes so wide a gap too narrow, by a few tenths of an eV or, in the widest, by over 2 eV, so levels may lie further from one edge or both than is given, and one just inside the true gap may be missed. The edges' error also passes into the formation energies of charged states, and of those with a shallow or localised carrier."], "on_the_method": {"known_error": "Twenty donors' levels were 0.15 eV from measured ones on average, but the seven deeper than 0.1 eV were 0.4 off and the worst 1.4; formation energies were 0.5 eV off for Schottky and Frenkel pairs, nearly all in halides, and a like calculation of neutral oxygen vacancies was 0.8 eV off."}}, "run_times": {"this_property": ["Our DFT code, r²SCAN single point, 2 runs (10 atoms): 9 s (25 k-points) and 16 s (120 k-points) on 4 vCPUs (AMD EPYC).", "Our DFT code, r²SCAN single point with band energies, 2 runs (10 atoms, 25 k-points): 10 s (bands at 13 k-points) and 20 s (bands at 59 k-points) on 4 vCPUs (AMD EPYC).", "Our DFT code, HSE06 single point with band energies (10 atoms, 25 k-points, bands at 4 k-points): 1.9 min on 16 vCPUs (Intel Xeon).", "Our DFT code, r²SCAN single point with band energies (10 atoms, 64 k-points, bands at 4 k-points): 31 s on 4 vCPUs (Intel Xeon).", "Our DFT code, r²SCAN DFPT Γ-point phonons, permittivity and Born charges with their ground state (10 atoms, 40 k-points, further k-points of its own for the field's response): 61 s on 16 vCPUs (Intel Xeon).", "pydefect, finite-size charge corrections, 9 runs: 2 to 3 s each on 4 vCPUs, summing to 26 s.", "Its runs, timed or not, include those on the perfect crystal, and any on an element, but not those behind its hull of competing phases."]}}